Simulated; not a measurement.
{"film": "amorphous In–Ga–Zn oxide (In:Ga:Zn = 10:1:1)", "defect": "one added H", "method": "Plane-wave PAW DFT in VASP 6.6.1, with the potentials In_d, Ga_d_GW, Zn, O and H, at 450 eV, in a periodic amorphous cell of about 72 metal atoms, made self-consistent at the one k-point (¼, ¼, ¼). Each run begins with a rough one in PBEsol, which in a charged cell gives a BRMIX warning, as it starts from neutral atoms. Every run is a single point at a structure that r²SCAN relaxed in our DFT code, in a cell that a learned potential had quenched. A defect's structure is a minimum from a search about one site. It needn't be the lowest there, nor its charge the stable one. The cell has one defect for about 100 O, and a uniform background cancels any charge. Its O are matched to the perfect film's by the least movement, which also names any vacant site, and a distance from the defect is from the nearest of that site and its H. r²SCAN and LAK are meta-GGAs, and HSE06 is a screened hybrid. A quadrupole coupling, as NMR sees it, is C_Q = eQV_zz/h, where V_zz is the largest principal value in size of the electric field gradient at the nucleus, with the atoms at rest and no spin. η is that tensor's asymmetry, from 0 to 1, and near 1 the sign of C_Q means little. Q is 2.85783 for ²H, −25.58 for ¹⁷O, 772 for ¹¹⁵In, 107 for ⁷¹Ga and 122 for ⁶⁷Zn, in mb (Pyykkö, Mol. Phys. 116, 1328, 2018), the last good to 8%. The cores are frozen, so their polarisation is left out. The atoms described are any H, any hydroxyl's O, the nearest metal to any H on metal and, where electrons are trapped, the nearby metal or pair of metals whose spheres gain most s electrons in r²SCAN. Beside an H, those must also match the metals that hold the electrons in our DFT code. If that leaves no O or no metal, the most changed one is added, which is that within 4 Å whose 1s level the defect moves most, up or down. In, Ga and Zn count as bonded to O within 2.65, 2.35 and 2.5 Å, and to H within 2.45, 2.2 and 2.25, and H to O within 1.3.", "film's_making": "The film is modelled by 7 cubic, periodic and stoichiometric cells of 177 atoms, with no surface and no hydrogen of their own. A learned potential cooled each from a melt, at 30 K/ps from 1,900 to 700 K, at no pressure. Most compositions were cooled more slowly, but those like this one then tend to crystallise. 1 more of this film's cells was dropped for beginning to crystallise. r²SCAN relaxed the cells to zero pressure, though a cube keeps a shear stress of about 1 GPa, and aged them: it put a vacancy (neutral, and +2) or a proton at each O, or a hydride beside each metal atom, relaxed, undid that and relaxed again, and kept any form that was over 0.04 eV lower with no O–O or metal–metal bond. A wider search can still find lower ones. A sputtered or ALD film isn't made so, and its structure may differ.", "known_errors": "Against PySCF's r²SCAN with all electrons in 11 small molecules, the gradients at In, Ga and Zn were on average 10 to 12% too small with the usual potentials, and 2 to 4% with semicore ones, which free the next s and p shells. With either they were about 4% too small at O, and 3% too large at H. In four cells of amorphous InGaZnO₄, semicore potentials raised In's by 10%, Ga's by 9% and Zn's by 4%. No value here is corrected for that. In five defects' cells with the usual potentials, a cutoff of 600 eV or four k-points moved an element's in r²SCAN by under 1% on average. No larger cell was tried, and no second code has repeated a film.", "lab_check": "Against seven measured couplings of Zn, Ga and O in crystalline oxides and hydroxides, r²SCAN's median miss was 20%, which misses our bar of 15%, LAK's 20% and HSE06's 18%. r²SCAN's were 20 to 26% too small at three Ga, 43% at the one Zn, and up to 17% too large at three O. With semicore potentials, which we tried afterwards, its median miss was 18%. We found none at In or H, or in a film.", "series": "Quadrupole couplings: added H atoms in amorphous In–Ga–Zn oxide (In:Ga:Zn = 10:1:1)", "cell": {"name": "cell 2, site 141", "atoms_with_no_defect": "In60 Ga6 Zn6 O105", "side_Å": 13.31, "film's_density_g/cm³": 6.57}, "charge": "−1", "hydrogen_is": "a hydroxyl", "atoms_within_4_Å_of_the_defect_or_described_below,_by_their_numbers_in_this_cell,_xyz_in_Å": "H 177: 0.00 0.00 0.00; O 137: -0.50 0.61 -0.63; O 84: 0.88 -0.83 1.06; In 15: -1.30 2.13 0.54; O 116: -0.13 -2.04 -1.58; In 8: -1.71 -0.59 -1.89; In 34: 1.69 -1.08 -1.96; In 50: -0.92 -2.74 0.27; In 58: 2.67 0.40 1.27; O 141: -2.57 -1.49 -0.27; O 136: -2.04 0.86 2.06; In 40: 0.03 -1.05 3.04; O 162: 3.14 0.07 -0.82; O 100: 2.19 2.34 0.58; O 139: 1.51 1.11 -2.73; O 112: -0.38 3.33 -0.98; O 115: -1.53 -2.25 2.27; In 3: -3.16 -0.98 1.62; In 24: 2.24 -2.77 1.19; O 157: -0.02 3.36 1.85; In 4: -0.02 2.54 -2.98; O 170: 2.81 -2.64 -0.92; In 19: 3.01 2.16 -1.47; In 35: -1.97 1.04 -4.75", "about_this_form": ["In r²SCAN this form's highest filled level lies over the conduction edge or within 0.3 eV of it, so in a larger cell the band may take its electrons.", "Its H is bonded as at charge +1, and metals nearby trap the two further electrons. Except in Ga-rich films with no In, such forms nearly always lie over their site's form at +1 in HSE06, even with the Fermi level at the conduction edge.", "The film doesn't go back once this defect is undone, so its changes include a lasting rearrangement."], "nuclei": [{"nucleus": "²H of atom 177", "is": "a hydroxyl's H", "neighbours_(and_how_many_O_each_metal_has)": "nearest O at 1.008 and 1.61 Å; its O has In at 2.08 Å (5 O), In at 2.12 Å (5 O)", "C_Q_MHz": {"r²SCAN": 0.172, "LAK": 0.169, "HSE06": 0.173}, "η": {"r²SCAN": 0.09, "LAK": 0.09, "HSE06": 0.09}}, {"nucleus": "¹⁷O of atom 137", "is": "a hydroxyl's O", "neighbours_(and_how_many_O_each_metal_has)": "In at 2.08 Å (5 O), In at 2.12 Å (5 O); H at 1.008 Å", "from_the_defect_Å": 1.01, "in_the_perfect_film": "In at 2.16 Å (5 O), In at 2.17 Å (6 O), In at 2.17 Å (5 O), In at 2.41 Å (6 O)", "moved_from_there_Å": 2.79, "in_the_perfect_film_in_r²SCAN": {"C_Q_MHz": -1.44, "η": 0.84}, "C_Q_MHz": {"r²SCAN": 5.57, "LAK": 5.44, "HSE06": 5.71}, "η": {"r²SCAN": 0.71, "LAK": 0.84, "HSE06": 0.67}}, {"nucleus": "¹¹⁵In of atom 4", "is": "a metal with a share of the trapped electrons", "neighbours": "O at 2.12, 2.18, 2.31 and 2.33 Å; nearest metal In at 3.03 Å", "from_the_defect_Å": 3.92, "in_the_perfect_film": "O at 2.12, 2.13, 2.14, 2.17, 2.20 and 2.44 Å; nearest metal In at 3.11 Å", "moved_from_there_Å": 0.52, "s_electrons_gained_in_r²SCAN": 0.14, "in_the_perfect_film_in_r²SCAN": {"C_Q_MHz": 169, "η": 0.58}, "C_Q_MHz": {"r²SCAN": 191, "LAK": 197, "HSE06": 203}, "η": {"r²SCAN": 0.49, "LAK": 0.42, "HSE06": 0.46}}, {"nucleus": "¹¹⁵In of atom 35", "is": "a metal with a share of the trapped electrons", "neighbours": "O at 2.08, 2.09, 2.18 and 2.25 Å; nearest metal In at 3.03 Å", "from_the_defect_Å": 5.25, "in_the_perfect_film": "O at 2.04, 2.10, 2.14, 2.16 and 2.17 Å; nearest metal Zn at 2.99 Å", "moved_from_there_Å": 0.24, "s_electrons_gained_in_r²SCAN": 0.06, "in_the_perfect_film_in_r²SCAN": {"C_Q_MHz": 159, "η": 0.68}, "C_Q_MHz": {"r²SCAN": -106, "LAK": 107, "HSE06": 112}, "η": {"r²SCAN": 0.97, "LAK": 0.84, "HSE06": 0.96}}], "other_atoms_within_4_Å": {"columns": "the atom (and its neighbours), its distance from the defect in Å, C_Q in MHz in the perfect film in r²SCAN, the same here in r²SCAN, LAK and HSE06, and η here in r²SCAN", "rows": ["O 84 (In3) 1.61 4.01 2.52 2.44 2.62 0.46", "In 15 (5 O, was 6 O) 2.55 -244 -140 -139 -146 0.53", "O 116 (In3) 2.58 5.02 -4.17 -3.92 -4.37 0.96", "In 8 (5 O) 2.62 371 261 258 273 0.66", "In 34 (5 O) 2.81 113 158 155 167 0.76", "In 50 (5 O, was 4 O) 2.90 259 101 101 109 0.41", "In 58 (5 O) 2.98 139 230 228 242 0.44", "O 141 (In3) 2.99 5.68 4.16 3.82 4.38 0.82", "O 136 (In2Ga) 3.02 2.61 3.62 3.37 3.81 0.16", "In 40 (5 O) 3.22 -125 223 218 235 0.54", "O 162 (In4) 3.25 -1.64 -1.52 -1.48 -1.55 0.86", "O 100 (In3) 3.26 4.91 5.62 5.13 5.93 0.88", "O 139 (In4) 3.31 -2.95 -2.29 -2.16 -2.42 0.45", "O 112 (In4) 3.49 -2.75 -1.80 -1.73 -1.83 0.77", "O 115 (In3) 3.54 3.71 1.59 1.42 1.72 0.69", "In 3 (6 O) 3.68 187 163 162 172 0.47", "In 24 (6 O, was 5 O) 3.76 214 109 107 113 0.71", "O 157 (In4) 3.84 -2.63 3.19 3.06 3.34 0.87", "O 170 (In4) 3.97 2.78 2.12 1.98 2.20 0.80", "In 19 (6 O) 3.98 106 -114 -115 -119 0.50"]}, "run_times": ["r²SCAN ground state, with core levels and field gradients, in VASP, 2 runs (177 to 178 atoms): 627 to 630 s each on 16 vCPUs (Intel Xeon).", "LAK ground state, with core levels and field gradients, in VASP (178 atoms): 752 s on 16 vCPUs (Intel Xeon).", "HSE06 ground state, with core levels and field gradients, in VASP (178 atoms): 3,270 s on 16 vCPUs (AMD EPYC)."]}